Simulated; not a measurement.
{"formula": "KSnMoF6", "space_group": "P3", "property": "band gap", "method": {"name": "HSE06, without phonons or spin–orbit coupling", "program": "dft", "known_error": "In our one test on a magnet of a 4d or 5d metal HSE06's gap was about 2 eV wider than the measured one, and in 44 magnetic insulators of 3d metals it missed by 0.7 eV on average."}, "notes": ["Whether the gap is direct is judged in the zone of the magnetic cell, which is twice as large as the crystal's primitive cell and folds its bands.", "Excitations within a partly filled d shell can absorb light far below this gap.", "Spin–orbit coupling, which is left out, may change this gap.", "An atomic sphere holds only a third to three quarters of a 4d or 5d ion's spin.", "The remaining notes are on the crystal's structure and ground state.", "The gap in r²SCAN+U may be too narrow, but a U on Mo or W can also open a gap in a crystal that is really a metal.", "r²SCAN+U can choose the wrong magnetic order, or give one to a crystal that really has none."], "structure": {"cell": {"a": 6.018, "c": 4.458}, "sites": [["K", "1a", 0, 0, 0], ["Sn", "1b", "1/3", "2/3", 0.4632], ["Mo", "1c", "2/3", "1/3", 0.337], ["F", "3d", 0.0251, 0.5731, 0.1268], ["F", "3d", 0.3349, 0.0994, 0.5558]], "relaxed_in": "r²SCAN+U (U = 2.7 eV on Mo)", "starting_structure": "a calculated one from the Alexandria database"}, "values": {"band_gap_eV": 4.08, "gap_type": "indirect", "least_direct_gap_eV": 4.14, "band_gap_with_spin_orbit_eV": null, "sizes_of_the_largest_moments_within_atomic_spheres_μB": {"Mo": 1.68}}, "ground_state": {"method": "r²SCAN+U", "program": "dft", "energy_above_hull_meV_per_atom": 30, "band_gap_eV": 4.09, "band_gap_with_spin_orbit_eV": 4.03, "magnetic_order": "antiferromagnetic"}, "notes_on_the_results": {"notes": ["HSE06 with spin–orbit coupling isn't set up here for magnets. The change that the coupling makes in r²SCAN+U would leave a gap of 4.02 eV, but what it does to this partly filled shell there needn't hold in HSE06."]}, "run_times": {"this_property": ["HSE06 single point with band energies (18 atoms, 18 k-points, bands at 3 k-points, spin-polarised): 66 s on 16 vCPUs (Intel Xeon).", "PBEsol+U single point (18 atoms, 12 k-points, spin-polarised): 15 s on 4 vCPUs (Intel Xeon).", "HSE06 single point (18 atoms, 18 k-points, spin-polarised): 9 s on 16 vCPUs (AMD EPYC).", "Together these used 21 vCPU-minutes."]}}